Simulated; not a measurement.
{"formula": "HfAs2", "space_group": "Pnma", "property": "pair of antisites", "of": {"defect": "As and Hf on each other's sites", "charge": 0}, "method": {"name": "r²SCAN supercell, relaxed in a fixed cell", "program": "dft", "known_error": "It wasn't checked against measurement; in our tests larger cells changed it by up to 0.52 eV, and may change it by more where the two atoms aren't neighbours or leave their sites."}, "notes": ["Two nearby atoms of unlike elements, from among As and Hf, were exchanged in a supercell of 48 atoms that repeats every 10.0 Å, and all atoms were relaxed in the fixed cell.", "An element's sites are numbered in the order in which the structure lists them.", "The values leave out spin–orbit coupling."], "caution": "The crystal's structure or ground state is in some doubt; see the notes after the results.", "values": {"energy_to_exchange_two_nearby_atoms_eV": 3.22}, "structure": {"cell": {"a": 6.801, "b": 3.697, "c": 8.975}, "sites": [["Hf", "4c", 0.2262, 0.25, 0.1618], ["As", "4c", 0.0816, 0.25, 0.8522], ["As", "4c", 0.1183, 0.25, 0.4579]], "relaxed_in": "r²SCAN", "starting_structure": "a calculated one from the Materials Project"}, "ground_state": {"method": "r²SCAN", "program": "dft", "energy_above_hull_meV_per_atom": 0, "magnetic_order": "none"}, "notes_on_the_results": {"notes": ["The cheapest pair is As2–Hf (2.76 Å), whose exchange takes 3.22 eV.", "The mean distance to the atoms that were nearest to each site goes from 2.70 to 3.04 Å with Hf on As2's site (3 As and 2 Hf, which end at 2.64 to 3.48 Å) and from 2.83 to 2.86 Å with As on Hf's site (8 As and 1 Hf, which end at 2.41 to 3.46 Å). Those atoms are each site's nearest before the swap, and needn't be so afterwards. The distances that shorten by 0.4 Å or more, to under 3.6 Å, are 2 As–Hf from 3.61 to 2.96 Å and 1 As–As from 2.95 to 2.41 Å. In all, 1 As and 1 Hf move by 0.9 to 1.0 Å.", "A learned potential (PET-OMat) gave DFT its first guesses. It also pushed the atoms around this pair to look for other minima, and the lowest that it reached in that way led DFT to the form that counts. Also relaxed: As2–Hf (2.81 Å), 0.04 eV higher; As2–Hf (2.76 Å) from its first guess, 0.10 eV higher; As1–Hf (2.80 Å), 2.84 eV higher. Part of that comparison is only on the relaxation's coarser k-points. Further pairs were relaxed only with that potential, which puts As2–Hf (2.87 Å), As1–Hf (2.95 Å) and As1–Hf (2.84 Å) higher, though it can misrank them.", "The remaining notes are on the crystal's structure and ground state.", "Learned potentials relaxed some other structures of this formula and put them higher, and DFT didn't calculate them, so one may still be lower."]}, "run_times": {"this_property": ["The learned potential PET-OMat, relaxations of a supercell with an antisite pair (48 atoms, 6 defect positions): 35 s on 16 vCPUs (AMD EPYC).", "r²SCAN relaxation in a fixed cell, 5 runs (48 atoms, 16 k-points): from 39 s (5 steps) to 2.6 min (6 steps) on 16 vCPUs (Intel Xeon), summing to 7.9 min.", "r²SCAN single point, 4 runs: from 49 s (12 atoms, 768 k-points) to 9.8 min (48 atoms, 192 k-points) on 16 vCPUs (Intel Xeon), summing to 25 min.", "r²SCAN single point (12 atoms, 64 k-points): 22 s on 4 vCPUs (Intel Xeon).", "Together these used 9.0 vCPU-hours.", "Its runs, timed or not, include those on the perfect crystal."]}}